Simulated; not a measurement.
{"formula": "BaMg2V2O8", "space_group": "I4_1/acd", "property": "relaxed structure and formation energy", "method": {"name": "r²SCAN", "program": "dft", "known_error": "On oxides and halides in our tests, it missed measured formation enthalpies by 0.07 eV per atom and volumes by 1% on average. Its competing phases and elements may have used any of our builds. Put on one zero, their energies agreed within 0.13 meV per atom in nine of ten, but about one magnetic run in fifty ended in another state."}, "notes": ["A learned potential took the relaxation's first steps, and DFT finished it. No distortion of lower symmetry was looked for, except any that an order of spins or orbitals brings, so the crystal may be unstable against one.", "The hull is built from a list of measured and predicted phases of these elements, in the same method. Most of those were relaxed by a learned potential and then loosely by DFT, which in a few left the potential's cell as it was.", "In our tests the cohesive energies of 22 transition metals missed by 0.4 eV per atom on average, and a compound carries its elements' errors in proportion.", "A label such as O1 counts that element's sites, in the structure's order.", "The formation energy is relative to bcc Ba, hcp Mg, bcc V and O₂ molecules.", "Our list of phases has no other structure of this formula, so none was compared.", "In our tests on thirteen oxides of pentavalent V, the gap in r²SCAN was from 13% narrower than the measured one to 30% wider, and more often wider."], "structure": {"origin_choice": 2, "cell": {"a": 12.41, "c": 8.459}, "sites": [["Ba", "8a", 0, 0.25, 0.375], ["Mg", "16f", 0.168, 0.418, 0.125], ["V", "16e", 0.0809, 0, 0.25], ["O", "32g", 0.0017, 0.087, 0.654], ["O", "32g", 0.1588, 0.073, 0.3825]], "relaxed_in": "r²SCAN", "before_relaxation": {"source": "a measured one from the Crystallography Open Database", "space_group": "I4_1/acd", "origin_choice": 2, "cell": {"a": 12.419, "c": 8.466}, "sites": [["Ba", "8a", 0, 0.25, 0.375], ["Mg", "16f", 0.1682, 0.4182, 0.125], ["V", "16e", 0.081, 0, 0.25], ["O", "32g", 0.001, 0.087, 0.654], ["O", "32g", 0.158, 0.074, 0.384]]}}, "values": {"formation_energy_eV_per_atom": -2.963, "energy_above_hull_meV_per_atom": 0, "cohesive_energy_eV_per_atom": 5.85, "band_gap_eV": 4.0, "gap_is_direct": false, "least_direct_gap_eV": 4.04, "density_g_per_cm3": 4.24, "volume_Å3_per_atom": 12.53, "magnetic_order": "none", "dimensions_of_bonding": 3, "is_polar": false, "nearest_neighbours_Å": {"V–O": 1.7, "Mg–O": 2.06, "Ba–O": 2.75}, "neighbours": {"Ba": "12 O (4 at 2.75, 4 at 2.95 and 4 at 3.11 Å) [BaO₁₂ cuboctahedron]", "Mg": "6 O (2 at 2.06, 2 at 2.08 and 2 at 2.15 Å) [MgO₆ octahedron, angles 84 to 94°]", "V": "4 O (2 at 1.70 and 2 at 1.74 Å) [VO₄ tetrahedron, angles 106 to 112°]", "O1": "1 V at 1.70 Å, 1 Mg at 2.08 Å and 2 Ba at 2.75 and 3.11 Å", "O2": "1 V at 1.74 Å, 2 Mg at 2.06 and 2.15 Å and 1 Ba at 2.95 Å"}, "shortest_distances_of_other_pairs_Å": {"Mg–Mg": 2.94, "Mg–V": 3.42, "Ba–V": 3.43, "Ba–Mg": 3.63, "V–V": 3.64}, "lowest_mixture_of_other_formulas": [{"formula": "Mg3V2O8", "space_group": "Cmce", "share_of_atoms": 0.667, "formation_energy_eV_per_atom": -2.839, "structure_is_from": "the Materials Project"}, {"formula": "Ba3V2O8", "space_group": "R-3m", "share_of_atoms": 0.333, "formation_energy_eV_per_atom": -3.145, "structure_is_from": "the Materials Project"}], "energy_above_that_mixture_meV_per_atom": -22}, "measured": ["Measured at an unlisted temperature: a = 12.419 Å and c = 8.466 Å (Wichmann and Müller-Buschbaum, Zeitschrift für anorganische und allgemeine Chemie, 1986; COD 2002354). The relaxed volume is 0.2% smaller. In the measured cell, the relaxed fractional coordinates put every atom within 0.02 Å of its measured place.", "Measured: volume 12.55 Å³/atom (diffraction)."], "notes_on_the_results": {"notes": ["Through its 12 O, Ba shares faces with 2 Ba and 4 Mg, edges with 4 V, and corners with 4 Mg and 4 V. Through its 6 O, Mg shares faces with 2 Ba, edges with 2 Mg, and corners with 2 Ba and 6 V. Through its 4 O, V shares edges with 2 Ba, and corners with 2 Ba and 6 Mg.", "The relaxed crystal is itself among the listed phases, one from the Materials Project, and the Materials Project or the COD lists a sample in its space group.", "No moments survive from a start with parallel spins.", "The band gap is indirect, from the zone-boundary point k = (0.5, 0.5, 0) to Γ. The least direct gap lies at Γ. Here k is in the reciprocal axes of the conventional cell."]}, "run_times": {"relaxation_and_ground_state": ["The learned potential PET-OMat, first guess at the structure, which DFT may not use (52 atoms): 12 s on 4 vCPUs (Intel Xeon).", "r²SCAN single point, 2 runs (52 atoms): 18 s (81 k-points) and 19 s (3×3×3 k-mesh, spin-polarised) on 16 vCPUs (AMD EPYC).", "r²SCAN relaxation (52 atoms, 3×3×3 k-mesh, 6 steps): 19 s on 16 vCPUs (AMD EPYC).", "r²SCAN single point with band energies, 2 runs (52 atoms, 3×3×3 k-mesh): 14 s (bands at 7 k-points) and 21 s (bands at 26 k-points) on 16 vCPUs (AMD EPYC).", "Together these used 25 vCPU-minutes."]}}